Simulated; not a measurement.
{"material": "P6₃/mmc Hf(10-11) on Im-3m Fe(110)", "family": "joints between two conductors", "design": {"substrate": "Fe", "film": "Hf", "fit": 1}, "method": "One abrupt interface between two stoichiometric slabs in vacuum, at 0 K, with the film strained to the substrate. Indices are on the axes of each space group's standard setting. Each crystal was relaxed beforehand in r²SCAN+rVV10 in VASP. The learned potential PET-MAD ranked its faces and endings, and with D3 chose the arrangement, and but for magnetic metals and some other magnets set the film's thinning and inner displacements and each slab's far face, which DFT holds as they are. r²SCAN+rVV10 in our DFT code (PAW, 480 eV, dipole correction) relaxed up to 6 Å on each side of the interface, and the same atoms of each slab alone, for up to three pairs of endings. The values are those of the pair with the highest work of separation less the cost of its two cuts, which is the potential's less what the bare slabs gain in DFT.", "check_against_measurements": {"summary": "The works were compared with published values for 30 pairs. The 6 pairs of solid elements, whose values rest on estimated surface energies, were 0.27 J/m² off (root mean square), but the 24 of a metal on a carbide, nitride or boride, mostly measured as liquid drops and then raised by 28% (the median by which the solid metals' calculated surface energies exceed their liquids' measured surface tensions), were 1.3 J/m² too high on average, and their differences hardly beat predicting none (1.15 against 1.26 J/m²). The work functions of 41 faces, nearly all of elements, were 0.31 eV off, and 0.11 eV too low on average. Works between other compounds, and the distance, are unchecked. About a fifth of the library was added after this comparison: most of its magnets, ordered alloys and semimetals, every crystal of over 24 atoms, and those with Pr, Nd or a noble gas.", "properties": {"work of separation": {"bar": "missed, with an error in a change of 1.18 J/m², against a bar of 0.45 and 1.44 for predicting no change", "least_change_taken_as_resolved": "1.45 J/m²"}, "contact potential": {"bar": "missed, with an error in a change of 0.41 eV, against a bar of 0.30 and 0.82 for predicting no change", "least_change_taken_as_resolved": "0.45 eV"}}}, "warnings": ["Nothing tests how far the two crystals would react in time, or whether this interface could be grown. Other faces, endings or oxygen contents can give very different values."], "substrate": {"formula": "Fe", "space_group": "Im-3m", "lattice_lengths_A": [2.855, 2.855, 2.855], "face": "(110)", "cells_in_the_ending": 1, "outer_planes_before_relaxing": "Fe, Fe at 2.0 Å", "bare_work_function_eV": 5.01}, "film": {"formula": "Hf", "space_group": "P6_3/mmc", "lattice_lengths_A": [3.183, 3.183, 5.022], "face": "(10-11)", "cells_in_the_ending": 1, "outer_planes_before_relaxing": "Hf, Hf at 0.4 Å, Hf at 2.4 Å, Hf at 2.8 Å", "note": "The lattice lengths are the unstrained crystal's, and the bare levels the strained film's.", "bare_work_function_eV": 4.2}, "fit": "2 cells of Hf(10-11) on 6 of Fe(110), with [2-1-1-3] along [001], in 34.6 Å² and 56 atoms; the film is strained by −0.4% and −4.8% in the plane and +2.1% along its normal", "values": {"work_of_separation_J_per_m2": 4.49, "shortest_distance_across_A": 2.54, "contact_potential_eV": -0.81}, "standard_errors": {}, "definitions": {"work_of_separation_J_per_m2": "The energy to part the interface into two relaxed slabs, with the film still strained.", "shortest_distance_across_A": "The shortest distance between an atom of the substrate and one of the film.", "contact_potential_eV": "The film's work function less the substrate's, on the bare faces that join."}, "search": ["the learned potential PET-MAD, with D3's dispersion, relaxed 32 placings, and has a work of separation of 5.35 J/m² for this one", "Hf ends, before relaxing and in one cell of its face, in Hf, Hf at 0.4 Å, Hf at 2.4 Å, Hf at 2.8 Å", "the potential has no spin, and was given Cr in place of Fe", "in the search, ferromagnetic Fe kept its bulk's structure throughout"], "other_endings": [], "bonding": "shortest distance across 2.54 Å (Hf–Fe, the film's atom first); contacts within 1.17 times their covalent radii and 0.7 Å of both atoms' shortest: Hf–Fe 34.7 per nm² at 2.54–3.28 Å", "structure": {"cell_A": [[-3.297, -4.662, 0.0], [4.121, -4.662, 0.0], [0.0, 0.0, 35.84]], "symbols": "Fe Fe Fe Fe Fe Fe Fe Fe Fe Fe Fe Fe Fe Fe Fe Fe Fe Fe Fe Fe Fe Fe Fe Fe Fe Fe Fe Fe Fe Fe Fe Fe Fe Fe Fe Fe Hf Hf Hf Hf Hf Hf Hf Hf Hf Hf Hf Hf Hf Hf Hf Hf Hf Hf Hf Hf", "substrate_atoms": 36, "positions_from_the_learned_potential_A": [[0.82, -5.83, 6.69], [0.0, -6.99, 8.71], [0.82, -5.83, 10.73], [0.0, -6.99, 12.74], [0.82, -5.83, 14.76], [0.0, -6.99, 16.78], [-0.0, -3.5, 6.69], [-0.82, -4.66, 8.71], [0.0, -3.5, 10.73], [-0.82, -4.66, 12.74], [0.0, -3.5, 14.76], [-0.82, -4.66, 16.78], [3.3, -5.83, 6.69], [-1.65, -2.33, 8.71], [-0.82, -1.17, 10.73], [-1.65, -2.33, 12.74], [-0.82, -1.17, 14.76], [-1.65, -2.33, 16.78], [2.47, -3.5, 6.69], [1.65, -4.66, 8.71], [2.47, -3.5, 10.73], [1.65, -4.66, 12.74], [2.47, -3.5, 14.76], [1.65, -4.66, 16.78], [-1.65, -5.83, 6.69], [0.82, -2.33, 8.71], [-1.65, -5.83, 10.73], [0.82, -2.33, 12.74], [-1.65, -5.83, 14.76], [0.82, -2.33, 16.78], [1.65, -8.16, 6.69], [0.0, 0.0, 8.71], [-2.47, -3.5, 10.73], [0.0, 0.0, 12.74], [-2.47, -3.5, 14.76], [0.0, 0.0, 16.78], [-1.61, -5.3, 29.15], [-0.72, -2.48, 28.81], [1.77, -2.57, 26.84], [-0.58, -4.39, 26.4], [-0.24, -2.16, 24.3], [-0.51, -6.34, 23.94], [-0.21, -4.13, 21.79], [0.79, -1.29, 21.51], [-0.13, -6.08, 19.25], [0.79, -3.27, 19.1], [0.45, -7.64, 29.15], [1.34, -4.81, 28.81], [3.83, -4.9, 26.84], [1.48, -6.72, 26.4], [1.82, -4.5, 24.3], [-2.57, -4.01, 23.94], [1.87, -6.47, 21.79], [2.85, -3.63, 21.5], [-2.24, -3.78, 19.21], [2.91, -5.59, 19.08]], "relaxed_positions_A": [[0.82, -5.83, 6.69], [0.0, -6.99, 8.71], [0.82, -5.83, 10.73], [0.0, -6.99, 12.75], [0.82, -5.84, 14.76], [-0.01, -7.07, 16.78], [0.0, -3.5, 6.69], [-0.82, -4.66, 8.71], [0.0, -3.5, 10.73], [-0.82, -4.66, 12.74], [0.0, -3.51, 14.76], [-0.82, -4.69, 16.85], [3.3, -5.83, 6.69], [-1.65, -2.33, 8.71], [-0.82, -1.17, 10.73], [-1.65, -2.34, 12.75], [-0.84, -1.18, 14.77], [-1.65, -2.37, 16.84], [2.47, -3.5, 6.69], [1.65, -4.66, 8.71], [2.47, -3.5, 10.73], [1.65, -4.67, 12.75], [2.47, -3.51, 14.75], [1.6, -4.67, 16.81], [-1.65, -5.83, 6.69], [0.82, -2.33, 8.71], [-1.65, -5.83, 10.73], [0.82, -2.34, 12.74], [-1.64, -5.83, 14.75], [0.84, -2.26, 16.7], [1.65, -8.16, 6.69], [0.0, 0.0, 8.71], [-2.47, -3.5, 10.73], [0.0, -0.0, 12.75], [-2.47, -3.5, 14.78], [0.0, -0.01, 16.78], [-1.6, -5.27, 29.13], [-0.71, -2.45, 28.79], [1.78, -2.54, 26.82], [-0.57, -4.36, 26.38], [-0.23, -2.13, 24.28], [-0.5, -6.31, 23.91], [-0.18, -4.12, 21.79], [0.77, -1.27, 21.47], [-0.11, -6.07, 19.23], [0.78, -3.22, 19.05], [0.46, -7.61, 29.13], [1.35, -4.78, 28.79], [3.84, -4.87, 26.82], [1.49, -6.69, 26.38], [1.83, -4.47, 24.28], [-2.56, -3.98, 23.91], [1.88, -6.45, 21.8], [2.83, -3.61, 21.46], [-2.21, -3.77, 19.2], [2.89, -5.54, 19.06]], "largest_force_eV_per_A": 0.052}, "run_times": ["structure search with the learned potential PET-MAD and D3 (56 atoms): 92 s on 16 vCPUs (AMD EPYC).", "r²SCAN+rVV10 relaxation of a slab in our DFT code, 3 runs (20 to 56 atoms): 74 to 1,192 s each on 16 vCPUs (AMD EPYC).", "r²SCAN+rVV10 single point of a slab in our DFT code, 3 runs (20 to 56 atoms): 40 to 1,004 s each on 16 vCPUs (AMD EPYC, Intel Xeon)."]}